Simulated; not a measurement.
{"formula": "Mn2RhN", "space_group": "R3m", "property": "Bader charges", "method": {"name": "r²SCAN, with Bader's analysis of the density", "program": "our DFT code", "known_error": "In our tests on over 100 crystals, our DFT code's and VASP's mean charges of an element differed by 0.01 e in the median, and by about 0.3 e at most, in perchlorates, where our DFT code's match a calculation with all the electrons."}, "notes": ["Sites are numbered by element in the order of the structure's list, and are given only where an element's atoms differ by 0.05 e or more.", "A Bader charge is not an oxidation state: in a salt it's usually smaller, and in an alloy it also counts how the atoms share the space.", "Our own script averages the atoms' charges, and gives any maximum of the density on a bond between two like atoms of a non-metal or metalloid to those atoms.", "Electrons between the atoms, as in an electride, count as an atom's unless the density has a maximum there.", "The remaining notes are on the crystal's structure and ground state.", "r²SCAN can give a metal moments that are too large, or that the real one lacks, and can choose the wrong order.", "r²SCAN's large moments on Mn made several metals' volumes over 5% too large in our tests."], "caution": "The crystal's structure or ground state is in some doubt; see the notes after the results.", "structure": {"cell": {"a": 2.853, "c": 19.599}, "sites": [["Mn", "3a", 0, 0, 0], ["Mn", "3a", 0, 0, 0.2112], ["Rh", "3a", 0, 0, 0.4385], ["N", "3a", 0, 0, 0.606]], "relaxed_in": "r²SCAN", "starting_structure": "a calculated one from the Alexandria database"}, "values": {"mean_charges_e": {"Mn": 1.09, "Rh": -0.65, "N": -1.52}, "charges_of_unlike_sites_e": {"Mn1": 1.11, "Mn2": 1.06}, "mean_basin_volumes_Å3": {"Mn": 9.5, "Rh": 17.3, "N": 9.8}}, "ground_state": {"method": "r²SCAN", "program": "our DFT code", "energy_above_hull_meV_per_atom": 59, "magnetic_order": "antiferromagnetic"}, "notes_on_the_results": {"notes": ["The remaining notes are on the crystal's structure and ground state.", "In its magnetic order, a distortion strains the crystal by up to 0.8% and shifts atoms by up to 0.04 Å, which is averaged out in the structure that is given."]}, "run_times": {"this_property": ["Our DFT code, r²SCAN single point with Bader charges (8 atoms, 968 k-points, spin-polarised): 46 s on 16 vCPUs (Intel Xeon)."]}}